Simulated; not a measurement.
{"formula": "Ca2TiSiO6", "space_group": "Fm-3m", "property": "core-level shift in X-ray photoemission", "of": {"line": "O 1s", "reference": "IrO₂, in space group 136"}, "method": {"name": "r²SCAN without spin–orbit coupling, with a core electron taken out of one atom in a supercell of 80 atoms, and the valence electrons relaxed (ΔSCF). Our own script subtracts the reference crystal's result", "program": "VASP 6.6.1, with our DFT code and pydefect 0.10.1 for a charged supercell's images", "known_error": "In our tests on 16 lines of oxides with a gap, 11 shifts were 0.4 to 1.5 eV above the measured ones, by 1.1 on average, and the others, which were Ti's and those of the narrow-gap Bi₂O₂Se, were up to 0.8 below them."}, "notes": ["The hole leaves the supercell charged. The screening part includes a correction of +0.48 eV for its periodic images, with the electrons' permittivity of 4.6 that our DFT code gives in r²SCAN.", "Counted from the valence band's top, as the known error's measurements of such crystals are too, a shift tells as much of that top as of the atom's charge. Counted from the Fermi level, as most spectra are, the line would lie higher by up to that top's real distance from the conduction band. The top is r²SCAN's, whose error differs between kinds of state, so a small shift between two crystals with unlike tops may be the functional's.", "A positive shift is a higher binding energy than the reference's. The initial-state part is from the level's depth in the ground state, and the screening part is positive where the hole is screened less well than in the reference. Satellites, vibrations and surfaces are left out.", "The level's depth is from the crystal's own cell, and the screening part from two runs of the supercell with the same settings, with the hole and without. There the hole's atom is a species of its own, and the others may have softer PAW files.", "The reference was calculated at its measured structure.", "The remaining notes are on the crystal's structure and ground state.", "The measured crystal that matches it was made under high pressure, and may be only metastable at normal pressure.", "The gap in r²SCAN is typically 20 to 30% too narrow, by our tests."], "values": {"binding_energy_from_the_valence_band_top_eV": 528.58, "binding_energy_shift_eV": -1.42, "initial_state_part_eV": -3.13, "screening_part_eV": 1.7, "counted_from": "the valence band's top", "reference_counted_from": "the Fermi level"}, "structure": {"cell": {"a": 7.413}, "sites": [["Ca", "8c", 0.25, 0.25, 0.25], ["Ti", "4a", 0, 0, 0], ["Si", "4b", 0.5, 0.5, 0.5], ["O", "24e", 0.2605, 0, 0]], "relaxed_in": "r²SCAN", "starting_structure": "a measured one from the Crystallography Open Database"}, "ground_state": {"method": "r²SCAN", "program": "our DFT code", "energy_above_hull_meV_per_atom": 82, "magnetic_order": "none"}, "run_times": {"this_property": ["Our DFT code, r²SCAN DFPT permittivity and Born charges with their ground state (10 atoms, 6×6×6 k-mesh, further k-points of its own for the field's response): 12 s on 4 vCPUs (AMD EPYC).", "pydefect, image-charge correction: 2 s on 4 vCPUs (AMD EPYC).", "Its runs, timed or not, include those on its reference."]}}